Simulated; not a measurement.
{"film": "amorphous In–Ga–Zn oxide (In:Ga:Zn = 4:1:1)", "defect": "one added F", "series": "Added F atoms in amorphous In–Ga–Zn oxide (In:Ga:Zn = 4:1:1), from site to site", "method": "Plane-wave PAW DFT in our DFT code, at the one k-point (¼, ¼, ¼) and at the film's own fixed lattice. r²SCAN found the structures, with the middle of a smooth cutoff at 330 eV in the searches and then at 540 eV. HSE06, DD-PBE0 and HISS are single points at those structures, at 510 eV. DD-PBE0 has 1/ε∞ = 0.257 of exact exchange, by the film's calculated ε∞, and HISS is a double range-separated hybrid. An even number of electrons was relaxed without spin, and then tested for a lower magnetic state in r²SCAN, but not in the hybrids. \"HSE06, relaxed\" is no single point, but has each structure converged again in HSE06. At each charge DFT relaxed starting structures about the site. Where a first round of those gave a form of the wanted sort, with an even number of electrons, a learned potential proposed more. The lowest form of that sort was taken, which needn't be the lowest in the cell. Where hops were searched, it then settled, step by step, into any lower minimum that it reaches with its charge kept, either over less than 0.2 eV or, if that minimum is no hop away, by a way no higher than its lowest hop. The film wasn't annealed about it. Only the ion F⁻ was searched, between the film's atoms or in the place of an O that it pushes out. The first starts lay within about 3.5 Å of the chosen O, and were followed wherever they relaxed to. A formation energy has the Fermi level at the same method's conduction edge, counts F from ½F₂ at rest, and has Kumagai and Oba's correction for a charge's images. The edges are from a 2×2×2 mesh through Γ. Electrons that spread over more than a quarter of the atoms are the band's, and give no value. Atoms' charges and spins, lengths and harmonic wavenumbers are r²SCAN's, the last with all but the defect's own atoms held. A free energy adds the ideal gases, those atoms' modes and an O₂'s spin states, less the chosen O's three modes for each O of the film that those atoms include or replace, and no other change in the film's vibrations or edges. To see whether the glass itself had relaxed, each of r²SCAN's forms was undone and relaxed, which can miss a gain. A form one hop away wasn't, and may include one. It's the end of a hop that was recorded, and others may end lower. In, Ga and Zn count as bonded to O, F or N within 2.65, 2.35 and 2.5 Å, and to Cl within 0.35 more. Two anions are bonded within 2.1 Å, or 2.3 with Cl. A metal's count of O leaves out an added O₂. Its bond to O is broken or made if it passes that length by 0.15 Å on both sides. Coordinates are in Å from the middle of the defect's anions, or from the O that has most of a lone hole, as are a form's distances to the chosen site and to other forms. The film's change leaves out any atom that is added or taken out, with its bonds.", "film's_making": "The film is modelled by 7 cubic, periodic and stoichiometric cells of 174 atoms, with no surface and no hydrogen of their own. A learned potential cooled each from a melt, at 10 K/ps from 1,900 to 700 K, at no pressure. 1 more of this film's cells was dropped for beginning to crystallise. r²SCAN relaxed the cells to zero pressure, though a cube keeps a shear stress of about 1 GPa, and aged them: it put a vacancy (neutral, and +2) or a proton at each O, or a hydride beside each metal atom, relaxed, undid that and relaxed again, and kept any form that was over 0.04 eV lower with no O–O or metal–metal bond. A wider search can still find lower ones. A sputtered or ALD film isn't made so, and its structure may differ.", "known_errors": "At 30 sites of ten such defects in three compositions, r²SCAN's search was repeated with up to twice the starts and other random shakes. Of their 55 forms, 51 kept their energy within 0.05 eV. The other four differed by 0.3 to 0.5 eV (20 to 35% of r²SCAN's mean gap), two each way, so a search can miss a lower form. In cells four times as large, relaxed again in r²SCAN at the lower cutoff and with no new search, 55 formation energies moved by 0.13 eV, and 39 levels by 0.12 (root mean squares; both about 9% of that gap). Those of charged added O, of two holes and of two trapped electrons moved by up to 0.5. At the same structures, 16 r²SCAN levels differed in VASP by 0.04 eV, and 47 formation energies by 0.08 (root mean squares; 3 and 6% of that gap).", "lab_check": "No energy or level of this defect in an amorphous film was compared with a measurement, so those and their trends with composition are unchecked. In crystals, the enthalpies of making ZnF₂ and GaF₃ from their metals' oxides and F₂, with O₂ given off, were compared with measured ones, at 298 K and with r²SCAN's harmonic modes. HSE06's were 2.5% off (0.05 eV for each F; a root mean square), within our bar of 0.2 eV, r²SCAN's and DD-PBE0's 3%, and HISS's 6%. HSE06's gap of amorphous InGaZnO₄ is 21% under measured ones, and DD-PBE0's and HISS's are 8 to 9% over.", "cell": {"atoms": "In48 Ga12 Zn12 O102", "side_Å": 13.24, "film's_density_g/cm³": 6.37}, "site": "cell 7, site 106, an O that was chosen at random, apart from its cell's others", "cell's_gap_eV": {"r²SCAN": 1.05, "HSE06": 2.12, "DD-PBE0": 2.87, "HISS": 3.0, "HSE06, relaxed": 2.22}, "calculated_static_permittivity_in_the_correction": 14.0, "charges": [{"charge": "−1", "starting_structures": "45", "it_is": "a fluoride ion", "its_anions": [{"atom": "F", "its_metals_(and_how_many_O_each_has)": "In at 2.11 Å (5 O), In at 2.15 Å (5 O), In at 2.64 Å (4 O)", "Bader_charge_e": -0.8}], "from_the_chosen_site_Å": 2.7, "film's_change": {"furthest_move": "O by 1.94 Å", "move_over_0.5_Å": "2 O and 1 Ga", "bonds_broken": "1 In–O and 1 Ga–O", "bonds_made": "2 Ga–O"}, "atoms_within_3.5_Å_xyz": "F 0.00 0.00 0.00; In 1.64 0.45 -1.25; In -1.24 -1.43 1.02; In -1.85 0.86 -1.67; O -2.70 -0.30 -0.20; O 0.05 1.58 -2.24; O -1.20 -0.06 2.62; O 1.73 -1.55 -1.83; O 3.24 -0.25 0.02; O 0.43 -3.03 1.18; O -1.50 -2.85 -0.66; O 2.15 2.47 -0.62; O 0.43 2.64 2.17; O -1.66 3.05 -0.09", "its_own_atoms'_wavenumbers_cm⁻¹": [462, 187, 151], "formation_energy_eV": {"r²SCAN": -3.14, "HSE06": -3.01, "DD-PBE0": -3.36, "HISS": -3.62, "HSE06, relaxed": -3.05}, "of_which_the_images'_correction_in_r²SCAN_eV": 0.07, "to_add_for_a_free_energy_eV": {"against": "1 bar of F₂", "100 °C": 0.31}}], "note_on_the_runs": "A run of rough relaxations has up to four, with the time of all and the steps of the longest.", "run_times": ["rough r²SCAN relaxations of a search, in our DFT code, 13 runs (174 to 175 atoms): 119 to 3,104 s each on 4 vCPUs (AMD EPYC, Intel Xeon).", "relaxations with a learned potential, and not DFT (175 atoms): 9 s on one shared H100.", "r²SCAN relaxation and single point, in our DFT code (175 atoms): 413 s on 8 vCPUs (Intel Xeon).", "single points in HSE06, DD-PBE0, HISS, with the search for lower states, in our DFT code (175 atoms): 55 s on one H100.", "HSE06 relaxation and single point, in our DFT code (175 atoms): 24 s on one H100.", "r²SCAN force constants by finite differences, in our DFT code, 2 runs (174 to 175 atoms): 263 to 292 s each on 8 vCPUs (AMD EPYC).", "the molecule F₂ in each method, with its modes, in our DFT code (2 atoms): 210 s on 8 vCPUs (Intel Xeon).", "rough r²SCAN relaxations of a search, in our DFT code (174 atoms): 11 s on one H200.", "r²SCAN relaxation and single point, in our DFT code (174 atoms): 15 s on one H200.", "single points in HSE06, DD-PBE0, HISS, with the search for lower states, in our DFT code (174 atoms): 43 s on one H200.", "HSE06 relaxation and single point, in our DFT code (174 atoms): 33 s on one H200.", "single points in r²SCAN, HSE06, DD-PBE0, HISS, with the search for lower states, in our DFT code (174 atoms): 137 s on one H200.", "single points in HSE06, with the search for lower states, in our DFT code (174 atoms): 41 s on one H200."]}